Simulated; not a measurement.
{"material": "amorphous B₀.₆Lu₀.₄O₁.₅ on GaN", "family": "amorphous insulators on GaN and silicon carbide", "design": {"channel": "GaN", "host": "B", "guest": "Lu", "share": 0.4, "nitrogen": 0}, "what": "one periodic stack of amorphous B₀.₆Lu₀.₄O₁.₅ and GaN(0001), with two interfaces", "formula": "Ga120Lu20B30H18N120O84", "method": "Quenched from the melt with the learned potential PET-MAD, and partly relaxed in r²SCAN with the channel's inner planes held. The barriers use this stack's line-up, HSE06 edges for the channel, and dielectric-dependent PBE0 edges for the vibrating glass. The channel is two mirrored halves, whose backs are capped with hydrogen and face each other across a gap.", "check_against_measurements": {"summary": "Barriers for holes were compared with 18 photoemission values from three groups, mostly of simple oxides on GaN. A change of insulator within one group's values was 0.63 eV off, against 1.03 eV for predicting no change, but among the metal oxides alone it was hardly better than predicting no change. Barriers for electrons failed the same check (1.6 eV off, no better than no change), and oxynitrides, the interface's own dipole and the other properties are unchecked.", "properties": {"barrier for holes": {"bar": "missed, with an error in a change of 0.63 eV, where 0.5 was allowed and predicting no change gives 1.03", "least_change_taken_as_resolved": "0.65 eV"}}, "failed": {"barrier for electrons": "an error in a change of 1.63 eV, against a bar of 0.50 and 1.60 for predicting no change"}}, "known_limit": "Against 12 measured cases on GaN and SiC, ten of this method's conduction edges were within about 0.8 eV, as often high as low. MgO's was about 3 eV too low, and that of an oxide of Al and Ti 1.5 eV too high. So a change in the barrier for electrons between insulators was no better than predicting none.", "caveats": ["By our own rule, a cell is partly crystallised if its cations' strongest Bragg peak is over half a perfect crystal's. Glassy ones have 0.15 to 0.4 of it, and some lie between.", "The hybrid's gaps of these glasses can miss those of real films by about 2 eV either way. Silica's is 9.9 eV against a measured 8.9 (Afanas'ev and Stesmans, 2000), and MgO's barriers on GaN are 2.3 eV for holes and 0.1 for electrons, against a measured 1.2 and 2.8 (Supardan and colleagues, 2019)."], "quench_ps": 13.8, "partly_crystallised": false, "strongest_bragg_peak_of_the_cations": 0.233, "barriers_ev": {"electrons": 2.895, "holes": 1.594}, "r2scan_gap_at_one_k_point_ev": 2.246, "largest_force_left_ev_angstrom": 0.089, "structure_from_learned_potential": {"lattice_angstrom": [[9.567, 5.524, 0.0], [-9.567, 5.524, 0.0], [0.0, 0.0, 45.339]], "sites_fractional": [["Ga", 0.0076, 0.5065, 0.6172], ["Ga", 0.1688, 0.8385, 0.6179], ["Ga", 0.001, 0.0077, 0.6174], ["Ga", 0.1727, 0.3376, 0.6193], ["Ga", 0.3345, 0.6614, 0.6193], ["Ga", 0.3299, 0.1629, 0.6172], ["Ga", 0.4964, 0.5021, 0.6145], ["Ga", 0.6761, 0.8366, 0.6187], ["Ga", 0.4962, 0.9933, 0.6192], ["Ga", 0.6663, 0.3377, 0.6219], ["Ga", 0.8355, 0.6656, 0.619], ["Ga", 0.8384, 0.1776, 0.62], ["N", 0.1751, 0.6753, 0.6043], ["N", 0.3363, 0.0002, 0.6036], ["N", 0.1668, 0.1697, 0.6039], ["N", 0.3306, 0.5003, 0.6019], ["N", 0.5044, 0.83, 0.6062], ["N", 0.4989, 0.3321, 0.6054], ["N", 0.6713, 0.6674, 0.6042], ["N", 0.8344, 0.0094, 0.6045], ["N", 0.6637, 0.1674, 0.6074], ["N", 0.8341, 0.4995, 0.6049], ["N", 0.9988, 0.8358, 0.6054], ["N", 0.006, 0.3379, 0.6048], ["Ga", 0.1684, 0.668, 0.5614], ["Ga", 0.3338, 0.9997, 0.561], ["Ga", 0.1667, 0.1677, 0.5612], ["Ga", 0.3319, 0.4999, 0.5602], ["Ga", 0.5003, 0.8323, 0.5622], ["Ga", 0.5004, 0.3325, 0.5617], ["Ga", 0.6681, 0.6673, 0.5612], ["Ga", 0.8332, 0.0018, 0.5615], ["Ga", 0.6663, 0.1671, 0.5628], ["Ga", 0.8329, 0.4995, 0.5618], ["Ga", 0.9996, 0.8333, 0.5617], ["Ga", 0.0012, 0.3336, 0.5617], ["N", 0.0, 0.5, 0.5474], ["N", 0.1667, 0.8333, 0.5474], ["N", 0.0, 0.0, 0.5474], ["N", 0.1667, 0.3333, 0.5474], ["N", 0.3333, 0.6667, 0.5474], ["N", 0.3333, 0.1667, 0.5474], ["N", 0.5, 0.5, 0.5474], ["N", 0.6667, 0.8333, 0.5474], ["N", 0.5, 0.0, 0.5474], ["N", 0.6667, 0.3333, 0.5474], ["N", 0.8333, 0.6667, 0.5474], ["N", 0.8333, 0.1667, 0.5474], ["Ga", 0.0, 0.5, 0.5043], ["Ga", 0.1667, 0.8333, 0.5043], ["Ga", 0.0, 0.0, 0.5043], ["Ga", 0.1667, 0.3333, 0.5043], ["Ga", 0.3333, 0.6667, 0.5043], ["Ga", 0.3333, 0.1667, 0.5043], ["Ga", 0.5, 0.5, 0.5043], ["Ga", 0.6667, 0.8333, 0.5043], ["Ga", 0.5, 0.0, 0.5043], ["Ga", 0.6667, 0.3333, 0.5043], ["Ga", 0.8333, 0.6667, 0.5043], ["Ga", 0.8333, 0.1667, 0.5043], ["N", 0.1667, 0.6667, 0.4902], ["N", 0.3333, 1.0, 0.4902], ["N", 0.1667, 0.1667, 0.4902], ["N", 0.3333, 0.5, 0.4902], ["N", 0.5, 0.8333, 0.4902], ["N", 0.5, 0.3333, 0.4902], ["N", 0.6667, 0.6667, 0.4902], ["N", 0.8333, 1.0, 0.4902], ["N", 0.6667, 0.1667, 0.4902], ["N", 0.8333, 0.5, 0.4902], ["N", 0.0, 0.8333, 0.4902], ["N", 1.0, 0.3333, 0.4902], ["Ga", 0.1667, 0.6667, 0.447], ["Ga", 0.3333, 1.0, 0.447], ["Ga", 0.1667, 0.1667, 0.447], ["Ga", 0.3333, 0.5, 0.447], ["Ga", 0.5, 0.8333, 0.447], ["Ga", 0.5, 0.3333, 0.447], ["Ga", 0.6667, 0.6667, 0.447], ["Ga", 0.8333, 1.0, 0.447], ["Ga", 0.6667, 0.1667, 0.447], ["Ga", 0.8333, 0.5, 0.447], ["Ga", 0.0, 0.8333, 0.447], ["Ga", 1.0, 0.3333, 0.447], ["N", 0.0, 0.5, 0.4329], ["N", 0.1667, 0.8333, 0.4329], ["N", 0.0, 0.0, 0.4329], ["N", 0.1667, 0.3333, 0.4329], ["N", 0.3333, 0.6667, 0.4329], ["N", 0.3333, 0.1667, 0.4329], ["N", 0.5, 0.5, 0.4329], ["N", 0.6667, 0.8333, 0.4329], ["N", 0.5, 0.0, 0.4329], ["N", 0.6667, 0.3333, 0.4329], ["N", 0.8333, 0.6667, 0.4329], ["N", 0.8333, 0.1667, 0.4329], ["Ga", 0.0, 0.5, 0.3897], ["Ga", 0.1667, 0.8333, 0.3897], ["Ga", 0.0, 0.0, 0.3897], ["Ga", 0.1667, 0.3333, 0.3897], ["Ga", 0.3333, 0.6667, 0.3897], ["Ga", 0.3333, 0.1667, 0.3897], ["Ga", 0.5, 0.5, 0.3897], ["Ga", 0.6667, 0.8333, 0.3897], ["Ga", 0.5, 0.0, 0.3897], ["Ga", 0.6667, 0.3333, 0.3897], ["Ga", 0.8333, 0.6667, 0.3897], ["Ga", 0.8333, 0.1667, 0.3897], ["N", 0.1667, 0.6667, 0.3756], ["N", 0.3333, 1.0, 0.3756], ["N", 0.1667, 0.1667, 0.3756], ["N", 0.3333, 0.5, 0.3756], ["N", 0.5, 0.8333, 0.3756], ["N", 0.5, 0.3333, 0.3756], ["N", 0.6667, 0.6667, 0.3756], ["N", 0.8333, 1.0, 0.3756], ["N", 0.6667, 0.1667, 0.3756], ["N", 0.8333, 0.5, 0.3756], ["N", 0.0, 0.8333, 0.3756], ["N", 1.0, 0.3333, 0.3756], ["H", 0.3333, 1.0, 0.3531], ["H", 0.1667, 0.1667, 0.3531], ["H", 0.3333, 0.5, 0.3531], ["H", 0.5, 0.8333, 0.3531], ["H", 0.6667, 0.6667, 0.3531], ["H", 0.6667, 0.1667, 0.3531], ["H", 0.8333, 0.5, 0.3531], ["H", 0.0, 0.8333, 0.3531], ["H", 1.0, 0.3333, 0.3531], ["Ga", 0.0025, 0.5003, 0.004], ["Ga", 0.1668, 0.8295, 0.0005], ["Ga", 0.9994, 0.0021, 0.9972], ["Ga", 0.1697, 0.334, 0.9988], ["Ga", 0.3378, 0.6635, 0.0029], ["Ga", 0.333, 0.1604, 0.9988], ["Ga", 0.5038, 0.4958, 0.9988], ["Ga", 0.6673, 0.8393, 0.9995], ["Ga", 0.4999, 0.9962, 0.0046], ["Ga", 0.6658, 0.3321, 0.0029], ["Ga", 0.8405, 0.6652, 0.9998], ["Ga", 0.8328, 0.1704, 0.9981], ["N", 0.1715, 0.6667, 0.0155], ["N", 0.3312, 0.9952, 0.0148], ["N", 0.1667, 0.1659, 0.0123], ["N", 0.337, 0.4935, 0.0144], ["N", 0.5022, 0.8303, 0.0164], ["N", 0.4966, 0.3277, 0.0147], ["N", 0.671, 0.6696, 0.0113], ["N", 0.8361, 0.0045, 0.013], ["N", 0.6678, 0.1664, 0.015], ["N", 0.8335, 0.4987, 0.0159], ["N", 0.0023, 0.8372, 0.0134], ["N", 0.0031, 0.332, 0.0137], ["Ga", 0.1679, 0.6676, 0.0582], ["Ga", 0.3323, 0.9997, 0.0577], ["Ga", 0.1665, 0.1663, 0.0562], ["Ga", 0.3337, 0.4979, 0.0573], ["Ga", 0.5008, 0.8326, 0.0586], ["Ga", 0.4987, 0.3323, 0.0574], ["Ga", 0.6672, 0.6672, 0.0562], ["Ga", 0.8343, 0.001, 0.0564], ["Ga", 0.668, 0.1672, 0.0579], ["Ga", 0.8331, 0.5003, 0.0584], ["Ga", 0.0004, 0.8347, 0.0568], ["Ga", 0.0005, 0.3321, 0.0572], ["N", 0.0, 0.5, 0.0714], ["N", 0.1667, 0.8333, 0.0714], ["N", 0.0, 0.0, 0.0714], ["N", 0.1667, 0.3333, 0.0714], ["N", 0.3333, 0.6667, 0.0714], ["N", 0.3333, 0.1667, 0.0714], ["N", 0.5, 0.5, 0.0714], ["N", 0.6667, 0.8333, 0.0714], ["N", 0.5, 0.0, 0.0714], ["N", 0.6667, 0.3333, 0.0714], ["N", 0.8333, 0.6667, 0.0714], ["N", 0.8333, 0.1667, 0.0714], ["Ga", 0.0, 0.5, 0.1146], ["Ga", 0.1667, 0.8333, 0.1146], ["Ga", 0.0, 0.0, 0.1146], ["Ga", 0.1667, 0.3333, 0.1146], ["Ga", 0.3333, 0.6667, 0.1146], ["Ga", 0.3333, 0.1667, 0.1146], ["Ga", 0.5, 0.5, 0.1146], ["Ga", 0.6667, 0.8333, 0.1146], ["Ga", 0.5, 0.0, 0.1146], ["Ga", 0.6667, 0.3333, 0.1146], ["Ga", 0.8333, 0.6667, 0.1146], ["Ga", 0.8333, 0.1667, 0.1146], ["N", 0.1667, 0.6667, 0.1287], ["N", 0.3333, 1.0, 0.1287], ["N", 0.1667, 0.1667, 0.1287], ["N", 0.3333, 0.5, 0.1287], ["N", 0.5, 0.8333, 0.1287], ["N", 0.5, 0.3333, 0.1287], ["N", 0.6667, 0.6667, 0.1287], ["N", 0.8333, 1.0, 0.1287], ["N", 0.6667, 0.1667, 0.1287], ["N", 0.8333, 0.5, 0.1287], ["N", 0.0, 0.8333, 0.1287], ["N", 1.0, 0.3333, 0.1287], ["Ga", 0.1667, 0.6667, 0.1718], ["Ga", 0.3333, 1.0, 0.1718], ["Ga", 0.1667, 0.1667, 0.1718], ["Ga", 0.3333, 0.5, 0.1718], ["Ga", 0.5, 0.8333, 0.1718], ["Ga", 0.5, 0.3333, 0.1718], ["Ga", 0.6667, 0.6667, 0.1718], ["Ga", 0.8333, 1.0, 0.1718], ["Ga", 0.6667, 0.1667, 0.1718], ["Ga", 0.8333, 0.5, 0.1718], ["Ga", 0.0, 0.8333, 0.1718], ["Ga", 1.0, 0.3333, 0.1718], ["N", 0.0, 0.5, 0.186], ["N", 0.1667, 0.8333, 0.186], ["N", 0.0, 0.0, 0.186], ["N", 0.1667, 0.3333, 0.186], ["N", 0.3333, 0.6667, 0.186], ["N", 0.3333, 0.1667, 0.186], ["N", 0.5, 0.5, 0.186], ["N", 0.6667, 0.8333, 0.186], ["N", 0.5, 0.0, 0.186], ["N", 0.6667, 0.3333, 0.186], ["N", 0.8333, 0.6667, 0.186], ["N", 0.8333, 0.1667, 0.186], ["Ga", 0.0, 0.5, 0.2291], ["Ga", 0.1667, 0.8333, 0.2291], ["Ga", 0.0, 0.0, 0.2291], ["Ga", 0.1667, 0.3333, 0.2291], ["Ga", 0.3333, 0.6667, 0.2291], ["Ga", 0.3333, 0.1667, 0.2291], ["Ga", 0.5, 0.5, 0.2291], ["Ga", 0.6667, 0.8333, 0.2291], ["Ga", 0.5, 0.0, 0.2291], ["Ga", 0.6667, 0.3333, 0.2291], ["Ga", 0.8333, 0.6667, 0.2291], ["Ga", 0.8333, 0.1667, 0.2291], ["N", 0.1667, 0.6667, 0.2433], ["N", 0.3333, 1.0, 0.2433], ["N", 0.1667, 0.1667, 0.2433], ["N", 0.3333, 0.5, 0.2433], ["N", 0.5, 0.8333, 0.2433], ["N", 0.5, 0.3333, 0.2433], ["N", 0.6667, 0.6667, 0.2433], ["N", 0.8333, 1.0, 0.2433], ["N", 0.6667, 0.1667, 0.2433], ["N", 0.8333, 0.5, 0.2433], ["N", 0.0, 0.8333, 0.2433], ["N", 1.0, 0.3333, 0.2433], ["H", 0.3333, 1.0, 0.2657], ["H", 0.1667, 0.1667, 0.2657], ["H", 0.3333, 0.5, 0.2657], ["H", 0.5, 0.8333, 0.2657], ["H", 0.6667, 0.6667, 0.2657], ["H", 0.6667, 0.1667, 0.2657], ["H", 0.8333, 0.5, 0.2657], ["H", 0.0, 0.8333, 0.2657], ["H", 1.0, 0.3333, 0.2657], ["Lu", 0.3565, 0.9795, 0.9297], ["B", 0.9134, 0.7234, 0.6857], ["O", 0.4487, 0.0149, 0.7918], ["Lu", 0.8732, 0.4516, 0.6866], ["O", 0.9495, 0.0536, 0.7937], ["O", 0.9644, 0.5009, 0.7586], ["B", 0.4097, 0.0139, 0.8636], ["B", 0.6037, 0.6061, 0.792], ["O", 0.612, 0.9965, 0.92], ["O", 0.8914, 0.6583, 0.9606], ["O", 0.7314, 0.7153, 0.8548], ["O", 0.714, 0.4677, 0.7261], ["O", 0.3711, 0.788, 0.8201], ["Lu", 0.5953, 0.5039, 0.6855], ["B", 0.2879, 0.2909, 0.8609], ["O", 0.3718, 0.6435, 0.9646], ["B", 0.5331, 0.9848, 0.6803], ["Lu", 0.221, 0.8682, 0.8107], ["O", 0.7946, 0.1409, 0.877], ["O", 0.6699, 0.9003, 0.9602], ["O", 0.674, 0.3708, 0.6622], ["B", 0.5776, 0.2859, 0.9037], ["B", 0.4617, 0.8668, 0.7266], ["O", 0.2681, 0.49, 0.7666], ["O", 0.8257, 0.2002, 0.9582], ["O", 0.4991, 0.9915, 0.7105], ["O", 0.7532, 0.0918, 0.8009], ["O", 0.1765, 0.976, 0.9096], ["O", 0.1459, 0.7901, 0.9594], ["O", 0.1698, 0.2007, 0.8449], ["O", 0.761, 0.2376, 0.7053], ["O", 0.7229, 0.8398, 0.8982], ["O", 0.4065, 0.1562, 0.7573], ["O", 0.9818, 0.0108, 0.6584], ["B", 0.6051, 0.4164, 0.9473], ["O", 0.3578, 0.665, 0.8643], ["B", 0.77, 0.1726, 0.6804], ["O", 0.2156, 0.5262, 0.9243], ["O", 0.6491, 0.6944, 0.7122], ["O", 0.013, 0.09, 0.896], ["B", 0.6839, 0.161, 0.8762], ["O", 0.015, 0.6354, 0.9198], ["B", 0.8628, 0.8999, 0.668], ["O", 0.1689, 0.8575, 0.6593], ["Lu", 0.1028, 0.9891, 0.8638], ["O", 0.9874, 0.004, 0.9552], ["O", 0.8336, 0.6464, 0.6619], ["Lu", 0.8439, 0.0558, 0.9247], ["B", 0.7222, 0.544, 0.7508], ["O", 0.5805, 0.5043, 0.8141], ["O", 0.9933, 0.3126, 0.7554], ["O", 0.8333, 0.8611, 0.7444], ["O", 0.7339, 0.8338, 0.6571], ["O", 0.9161, 0.8075, 0.887], ["B", 0.0161, 0.5392, 0.842], ["O", 0.2778, 0.5406, 0.8195], ["O", 0.3626, 0.7613, 0.9213], ["B", 0.9752, 0.6273, 0.7655], ["B", 0.262, 0.1141, 0.7591], ["B", 0.4484, 0.4083, 0.8214], ["O", 0.5326, 0.4709, 0.9593], ["O", 0.6321, 0.2319, 0.7707], ["B", 0.0224, 0.6483, 0.9515], ["O", 0.1668, 0.3275, 0.9557], ["O", 0.2163, 0.1935, 0.7444], ["Lu", 0.8507, 0.3764, 0.9324], ["B", 0.2243, 0.9905, 0.6726], ["O", 0.0099, 0.3172, 0.9176], ["B", 0.4956, 0.132, 0.7763], ["B", 0.3428, 0.5208, 0.7936], ["Lu", 0.2482, 0.2242, 0.6954], ["O", 0.496, 0.9754, 0.9642], ["O", 0.066, 0.483, 0.7137], ["B", 0.8862, 0.119, 0.8055], ["O", 0.4875, 0.6379, 0.7888], ["Lu", 0.1355, 0.264, 0.7801], ["O", 0.183, 0.018, 0.7788], ["B", 0.6956, 0.7693, 0.832], ["Lu", 0.5398, 0.8533, 0.8808], ["Lu", 0.0293, 0.2655, 0.8677], ["Lu", 0.9855, 0.835, 0.93], ["B", 0.7788, 0.7956, 0.7201], ["O", 0.8461, 0.6232, 0.7661], ["O", 0.3539, 0.7442, 0.7172], ["O", 0.8676, 0.2453, 0.6597], ["O", 0.223, 0.3557, 0.659], ["Lu", 0.9497, 0.8621, 0.7832], ["O", 0.1131, 0.6814, 0.8436], ["O", 0.4491, 0.1793, 0.9053], ["O", 0.0309, 0.5458, 0.6561], ["O", 0.6366, 0.8496, 0.837], ["Lu", 0.1818, 0.6635, 0.8878], ["O", 0.887, 0.8354, 0.6944], ["B", 0.333, 0.6639, 0.8345], ["O", 0.2665, 0.319, 0.8891], ["O", 0.9756, 0.2518, 0.8175], ["Lu", 0.8442, 0.3205, 0.7905], ["O", 0.6276, 0.416, 0.9168], ["O", 0.5383, 0.8605, 0.749], ["O", 0.6917, 0.273, 0.8927], ["O", 0.6123, 0.5542, 0.7621], ["O", 0.6722, 0.3542, 0.9619], ["O", 0.2173, 0.0087, 0.7014], ["O", 0.4725, 0.5241, 0.6536], ["O", 0.3631, 0.4847, 0.6996], ["Lu", 0.1876, 0.688, 0.6853], ["Lu", 0.4416, 0.6181, 0.7372], ["B", 0.3225, 0.6466, 0.9382], ["O", 0.3185, 0.1247, 0.9592], ["B", 0.7872, 0.7871, 0.8807], ["O", 0.0326, 0.4651, 0.8659], ["O", 0.3449, 0.3849, 0.8009], ["O", 0.7221, 0.7436, 0.8027], ["O", 0.312, 0.6123, 0.6597], ["O", 0.3596, 0.905, 0.8831], ["B", 0.1299, 0.3904, 0.9337], ["B", 0.5893, 0.9515, 0.9487], ["B", 0.0224, 0.4337, 0.741], ["O", 0.3219, 0.034, 0.8468], ["O", 0.5618, 0.0733, 0.8605], ["O", 0.2821, 0.1145, 0.6561], ["O", 0.0836, 0.745, 0.7743], ["O", 0.4377, 0.9379, 0.6591], ["O", 0.6709, 0.0366, 0.6735], ["O", 0.0103, 0.5213, 0.9635], ["B", 0.3376, 0.4963, 0.6683], ["O", 0.4198, 0.3502, 0.8488], ["O", 0.9163, 0.476, 0.8215], ["Lu", 0.2086, 0.1768, 0.9264], ["Lu", 0.5722, 0.2307, 0.7225], ["Lu", 0.5624, 0.8956, 0.7956], ["O", 0.9828, 0.6804, 0.7024], ["O", 0.4575, 0.3026, 0.7014], ["O", 0.0379, 0.8766, 0.8255]]}, "structure_after_r2scan": {"lattice_angstrom": [[9.567, 5.524, 0.0], [-9.567, 5.524, 0.0], [0.0, 0.0, 45.339]], "sites_fractional": [["Ga", 0.0055, 0.505, 0.6174], ["Ga", 0.1685, 0.8371, 0.6182], ["Ga", 0.9999, 0.007, 0.6177], ["Ga", 0.1718, 0.3366, 0.6193], ["Ga", 0.3326, 0.6607, 0.6197], ["Ga", 0.3282, 0.1612, 0.6174], ["Ga", 0.495, 0.5019, 0.6146], ["Ga", 0.6741, 0.8356, 0.6186], ["Ga", 0.4972, 0.9959, 0.619], ["Ga", 0.6647, 0.3383, 0.6215], ["Ga", 0.8341, 0.6649, 0.6191], ["Ga", 0.8369, 0.1766, 0.6203], ["N", 0.1732, 0.6737, 0.6044], ["N", 0.3353, 0.9993, 0.6035], ["N", 0.1658, 0.1689, 0.6038], ["N", 0.3292, 0.5002, 0.6019], ["N", 0.5026, 0.8303, 0.6064], ["N", 0.4965, 0.3314, 0.6053], ["N", 0.6701, 0.6667, 0.6041], ["N", 0.8333, 0.0088, 0.6044], ["N", 0.6643, 0.1686, 0.6071], ["N", 0.8334, 0.4998, 0.6047], ["N", 0.9987, 0.8355, 0.6056], ["N", 0.0046, 0.3368, 0.605], ["Ga", 0.1682, 0.6679, 0.5616], ["Ga", 0.3336, 0.9997, 0.5611], ["Ga", 0.1665, 0.1676, 0.5613], ["Ga", 0.3317, 0.4999, 0.5603], ["Ga", 0.5, 0.8322, 0.5624], ["Ga", 0.5, 0.3324, 0.5618], ["Ga", 0.6681, 0.6673, 0.5613], ["Ga", 0.8332, 0.0019, 0.5617], ["Ga", 0.6665, 0.1672, 0.5628], ["Ga", 0.8329, 0.4998, 0.5619], ["Ga", 0.9996, 0.8333, 0.5619], ["Ga", 0.001, 0.3335, 0.562], ["N", 0.0, 0.5, 0.5474], ["N", 0.1667, 0.8333, 0.5474], ["N", 0.0, 0.0, 0.5474], ["N", 0.1667, 0.3333, 0.5474], ["N", 0.3333, 0.6667, 0.5474], ["N", 0.3333, 0.1667, 0.5474], ["N", 0.5, 0.5, 0.5474], ["N", 0.6667, 0.8333, 0.5474], ["N", 0.5, 0.0, 0.5474], ["N", 0.6667, 0.3333, 0.5474], ["N", 0.8333, 0.6667, 0.5474], ["N", 0.8333, 0.1667, 0.5474], ["Ga", 0.0, 0.5, 0.5043], ["Ga", 0.1667, 0.8333, 0.5043], ["Ga", 0.0, 0.0, 0.5043], ["Ga", 0.1667, 0.3333, 0.5043], ["Ga", 0.3333, 0.6667, 0.5043], ["Ga", 0.3333, 0.1667, 0.5043], ["Ga", 0.5, 0.5, 0.5043], ["Ga", 0.6667, 0.8333, 0.5043], ["Ga", 0.5, 0.0, 0.5043], ["Ga", 0.6667, 0.3333, 0.5043], ["Ga", 0.8333, 0.6667, 0.5043], ["Ga", 0.8333, 0.1667, 0.5043], ["N", 0.1667, 0.6667, 0.4902], ["N", 0.3333, 1.0, 0.4902], ["N", 0.1667, 0.1667, 0.4902], ["N", 0.3333, 0.5, 0.4902], ["N", 0.5, 0.8333, 0.4902], ["N", 0.5, 0.3333, 0.4902], ["N", 0.6667, 0.6667, 0.4902], ["N", 0.8333, 1.0, 0.4902], ["N", 0.6667, 0.1667, 0.4902], ["N", 0.8333, 0.5, 0.4902], ["N", 0.0, 0.8333, 0.4902], ["N", 1.0, 0.3333, 0.4902], ["Ga", 0.1667, 0.6667, 0.447], ["Ga", 0.3333, 1.0, 0.447], ["Ga", 0.1667, 0.1667, 0.447], ["Ga", 0.3333, 0.5, 0.447], ["Ga", 0.5, 0.8333, 0.447], ["Ga", 0.5, 0.3333, 0.447], ["Ga", 0.6667, 0.6667, 0.447], ["Ga", 0.8333, 1.0, 0.447], ["Ga", 0.6667, 0.1667, 0.447], ["Ga", 0.8333, 0.5, 0.447], ["Ga", 0.0, 0.8333, 0.447], ["Ga", 1.0, 0.3333, 0.447], ["N", 0.0, 0.5, 0.4329], ["N", 0.1667, 0.8333, 0.4329], ["N", 0.0, 0.0, 0.4329], ["N", 0.1667, 0.3333, 0.4329], ["N", 0.3333, 0.6667, 0.4329], ["N", 0.3333, 0.1667, 0.4329], ["N", 0.5, 0.5, 0.4329], ["N", 0.6667, 0.8333, 0.4329], ["N", 0.5, 0.0, 0.4329], ["N", 0.6667, 0.3333, 0.4329], ["N", 0.8333, 0.6667, 0.4329], ["N", 0.8333, 0.1667, 0.4329], ["Ga", 0.0, 0.5, 0.3897], ["Ga", 0.1667, 0.8333, 0.3897], ["Ga", 0.0, 0.0, 0.3897], ["Ga", 0.1667, 0.3333, 0.3897], ["Ga", 0.3333, 0.6667, 0.3897], ["Ga", 0.3333, 0.1667, 0.3897], ["Ga", 0.5, 0.5, 0.3897], ["Ga", 0.6667, 0.8333, 0.3897], ["Ga", 0.5, 0.0, 0.3897], ["Ga", 0.6667, 0.3333, 0.3897], ["Ga", 0.8333, 0.6667, 0.3897], ["Ga", 0.8333, 0.1667, 0.3897], ["N", 0.1667, 0.6667, 0.3756], ["N", 0.3333, 1.0, 0.3756], ["N", 0.1667, 0.1667, 0.3756], ["N", 0.3333, 0.5, 0.3756], ["N", 0.5, 0.8333, 0.3756], ["N", 0.5, 0.3333, 0.3756], ["N", 0.6667, 0.6667, 0.3756], ["N", 0.8333, 1.0, 0.3756], ["N", 0.6667, 0.1667, 0.3756], ["N", 0.8333, 0.5, 0.3756], ["N", 0.0, 0.8333, 0.3756], ["N", 1.0, 0.3333, 0.3756], ["H", 0.3333, 1.0, 0.3531], ["H", 0.1667, 0.1667, 0.3531], ["H", 0.3333, 0.5, 0.3531], ["H", 0.5, 0.8333, 0.3531], ["H", 0.6667, 0.6667, 0.3531], ["H", 0.6667, 0.1667, 0.3531], ["H", 0.8333, 0.5, 0.3531], ["H", 0.0, 0.8333, 0.3531], ["H", 1.0, 0.3333, 0.3531], ["Ga", 0.0002, 0.4993, 0.0038], ["Ga", 0.1646, 0.8286, 0.0001], ["Ga", 0.9968, 0.0013, 0.9971], ["Ga", 0.1678, 0.3334, 0.9987], ["Ga", 0.3356, 0.6628, 0.0029], ["Ga", 0.3305, 0.1595, 0.9987], ["Ga", 0.5019, 0.4962, 0.9989], ["Ga", 0.6649, 0.8391, 0.9995], ["Ga", 0.4976, 0.996, 0.0045], ["Ga", 0.6641, 0.3324, 0.0019], ["Ga", 0.8378, 0.6645, 1.0], ["Ga", 0.8304, 0.17, 0.9979], ["N", 0.1694, 0.666, 0.0154], ["N", 0.3289, 0.9944, 0.0148], ["N", 0.1645, 0.1653, 0.0124], ["N", 0.3351, 0.493, 0.0145], ["N", 0.5, 0.8299, 0.0164], ["N", 0.4953, 0.3274, 0.0145], ["N", 0.6694, 0.67, 0.0116], ["N", 0.8339, 0.0043, 0.0131], ["N", 0.6655, 0.1666, 0.0148], ["N", 0.8314, 0.4978, 0.0159], ["N", 0.0008, 0.8368, 0.0135], ["N", 0.0013, 0.3314, 0.0137], ["Ga", 0.1676, 0.6676, 0.058], ["Ga", 0.3319, 0.9995, 0.0576], ["Ga", 0.1661, 0.1663, 0.0561], ["Ga", 0.3334, 0.4978, 0.0573], ["Ga", 0.5005, 0.8326, 0.0584], ["Ga", 0.4987, 0.3321, 0.0571], ["Ga", 0.667, 0.6674, 0.0562], ["Ga", 0.8341, 0.0011, 0.0563], ["Ga", 0.6677, 0.1675, 0.0576], ["Ga", 0.8326, 0.5, 0.0582], ["Ga", 0.0002, 0.8347, 0.0567], ["Ga", 0.0003, 0.332, 0.057], ["N", 0.0, 0.5, 0.0714], ["N", 0.1667, 0.8333, 0.0714], ["N", 0.0, 0.0, 0.0714], ["N", 0.1667, 0.3333, 0.0714], ["N", 0.3333, 0.6667, 0.0714], ["N", 0.3333, 0.1667, 0.0714], ["N", 0.5, 0.5, 0.0714], ["N", 0.6667, 0.8333, 0.0714], ["N", 0.5, 0.0, 0.0714], ["N", 0.6667, 0.3333, 0.0714], ["N", 0.8333, 0.6667, 0.0714], ["N", 0.8333, 0.1667, 0.0714], ["Ga", 0.0, 0.5, 0.1146], ["Ga", 0.1667, 0.8333, 0.1146], ["Ga", 0.0, 0.0, 0.1146], ["Ga", 0.1667, 0.3333, 0.1146], ["Ga", 0.3333, 0.6667, 0.1146], ["Ga", 0.3333, 0.1667, 0.1146], ["Ga", 0.5, 0.5, 0.1146], ["Ga", 0.6667, 0.8333, 0.1146], ["Ga", 0.5, 0.0, 0.1146], ["Ga", 0.6667, 0.3333, 0.1146], ["Ga", 0.8333, 0.6667, 0.1146], ["Ga", 0.8333, 0.1667, 0.1146], ["N", 0.1667, 0.6667, 0.1287], ["N", 0.3333, 1.0, 0.1287], ["N", 0.1667, 0.1667, 0.1287], ["N", 0.3333, 0.5, 0.1287], ["N", 0.5, 0.8333, 0.1287], ["N", 0.5, 0.3333, 0.1287], ["N", 0.6667, 0.6667, 0.1287], ["N", 0.8333, 1.0, 0.1287], ["N", 0.6667, 0.1667, 0.1287], ["N", 0.8333, 0.5, 0.1287], ["N", 0.0, 0.8333, 0.1287], ["N", 1.0, 0.3333, 0.1287], ["Ga", 0.1667, 0.6667, 0.1718], ["Ga", 0.3333, 1.0, 0.1718], ["Ga", 0.1667, 0.1667, 0.1718], ["Ga", 0.3333, 0.5, 0.1718], ["Ga", 0.5, 0.8333, 0.1718], ["Ga", 0.5, 0.3333, 0.1718], ["Ga", 0.6667, 0.6667, 0.1718], ["Ga", 0.8333, 1.0, 0.1718], ["Ga", 0.6667, 0.1667, 0.1718], ["Ga", 0.8333, 0.5, 0.1718], ["Ga", 0.0, 0.8333, 0.1718], ["Ga", 1.0, 0.3333, 0.1718], ["N", 0.0, 0.5, 0.186], ["N", 0.1667, 0.8333, 0.186], ["N", 0.0, 0.0, 0.186], ["N", 0.1667, 0.3333, 0.186], ["N", 0.3333, 0.6667, 0.186], ["N", 0.3333, 0.1667, 0.186], ["N", 0.5, 0.5, 0.186], ["N", 0.6667, 0.8333, 0.186], ["N", 0.5, 0.0, 0.186], ["N", 0.6667, 0.3333, 0.186], ["N", 0.8333, 0.6667, 0.186], ["N", 0.8333, 0.1667, 0.186], ["Ga", 0.0, 0.5, 0.2291], ["Ga", 0.1667, 0.8333, 0.2291], ["Ga", 0.0, 0.0, 0.2291], ["Ga", 0.1667, 0.3333, 0.2291], ["Ga", 0.3333, 0.6667, 0.2291], ["Ga", 0.3333, 0.1667, 0.2291], ["Ga", 0.5, 0.5, 0.2291], ["Ga", 0.6667, 0.8333, 0.2291], ["Ga", 0.5, 0.0, 0.2291], ["Ga", 0.6667, 0.3333, 0.2291], ["Ga", 0.8333, 0.6667, 0.2291], ["Ga", 0.8333, 0.1667, 0.2291], ["N", 0.1667, 0.6667, 0.2433], ["N", 0.3333, 1.0, 0.2433], ["N", 0.1667, 0.1667, 0.2433], ["N", 0.3333, 0.5, 0.2433], ["N", 0.5, 0.8333, 0.2433], ["N", 0.5, 0.3333, 0.2433], ["N", 0.6667, 0.6667, 0.2433], ["N", 0.8333, 1.0, 0.2433], ["N", 0.6667, 0.1667, 0.2433], ["N", 0.8333, 0.5, 0.2433], ["N", 0.0, 0.8333, 0.2433], ["N", 1.0, 0.3333, 0.2433], ["H", 0.3333, 1.0, 0.2657], ["H", 0.1667, 0.1667, 0.2657], ["H", 0.3333, 0.5, 0.2657], ["H", 0.5, 0.8333, 0.2657], ["H", 0.6667, 0.6667, 0.2657], ["H", 0.6667, 0.1667, 0.2657], ["H", 0.8333, 0.5, 0.2657], ["H", 0.0, 0.8333, 0.2657], ["H", 1.0, 0.3333, 0.2657], ["Lu", 0.3448, 0.97, 0.9297], ["B", 0.9073, 0.7226, 0.6858], ["O", 0.4368, 0.005, 0.7916], ["Lu", 0.864, 0.4495, 0.6863], ["O", 0.9453, 0.0494, 0.7938], ["O", 0.9434, 0.488, 0.7587], ["B", 0.3996, 0.0078, 0.8641], ["B", 0.5924, 0.6053, 0.7925], ["O", 0.6016, 0.9891, 0.92], ["O", 0.8855, 0.6568, 0.9609], ["O", 0.721, 0.7086, 0.8547], ["O", 0.7019, 0.4656, 0.7269], ["O", 0.3608, 0.7833, 0.8214], ["Lu", 0.5866, 0.4996, 0.6861], ["B", 0.2796, 0.2892, 0.8616], ["O", 0.3645, 0.6372, 0.9648], ["B", 0.5356, 0.9898, 0.6814], ["Lu", 0.2104, 0.8601, 0.8107], ["O", 0.7859, 0.1398, 0.878], ["O", 0.6632, 0.8972, 0.9603], ["O", 0.669, 0.3728, 0.6615], ["B", 0.5632, 0.2798, 0.9037], ["B", 0.4588, 0.8667, 0.7268], ["O", 0.26, 0.4852, 0.766], ["O", 0.8182, 0.1976, 0.9582], ["O", 0.4957, 0.9925, 0.7113], ["O", 0.7448, 0.0814, 0.8001], ["O", 0.1659, 0.9691, 0.9098], ["O", 0.1402, 0.7871, 0.9592], ["O", 0.163, 0.1976, 0.8454], ["O", 0.7549, 0.2383, 0.7055], ["O", 0.7148, 0.8348, 0.8982], ["O", 0.3972, 0.1496, 0.7575], ["O", 0.9784, 0.01, 0.6585], ["B", 0.5978, 0.416, 0.9468], ["O", 0.3459, 0.6542, 0.8644], ["B", 0.7674, 0.1696, 0.6816], ["O", 0.208, 0.5203, 0.9245], ["O", 0.6444, 0.6925, 0.7121], ["O", 0.003, 0.0833, 0.8959], ["B", 0.673, 0.1567, 0.8771], ["O", 0.0043, 0.6295, 0.9199], ["B", 0.8583, 0.8995, 0.6681], ["O", 0.1722, 0.8524, 0.6596], ["Lu", 0.0946, 0.985, 0.8636], ["O", 0.9802, 0.001, 0.9554], ["O", 0.8309, 0.6473, 0.6616], ["Lu", 0.8347, 0.0509, 0.9244], ["B", 0.7103, 0.5418, 0.7517], ["O", 0.5708, 0.5035, 0.8143], ["O", 0.9838, 0.3061, 0.756], ["O", 0.8284, 0.8608, 0.7443], ["O", 0.7303, 0.834, 0.6569], ["O", 0.9068, 0.8013, 0.8865], ["B", 0.0024, 0.5322, 0.8428], ["O", 0.2604, 0.5362, 0.8186], ["O", 0.3521, 0.7554, 0.9218], ["B", 0.9597, 0.6158, 0.7665], ["B", 0.252, 0.1048, 0.7589], ["B", 0.4392, 0.4082, 0.822], ["O", 0.5306, 0.4743, 0.9596], ["O", 0.6217, 0.2241, 0.7716], ["B", 0.0147, 0.645, 0.9515], ["O", 0.1614, 0.3226, 0.9559], ["O", 0.2078, 0.1864, 0.7445], ["Lu", 0.8474, 0.3743, 0.9315], ["B", 0.2219, 0.9849, 0.6727], ["O", 0.0037, 0.3106, 0.9179], ["B", 0.4845, 0.123, 0.7765], ["B", 0.3304, 0.5173, 0.7937], ["Lu", 0.2405, 0.2173, 0.6953], ["O", 0.4876, 0.971, 0.9643], ["O", 0.0559, 0.4789, 0.7148], ["B", 0.8782, 0.1113, 0.8054], ["O", 0.4754, 0.6359, 0.7897], ["Lu", 0.1285, 0.2602, 0.7801], ["O", 0.1721, 0.0042, 0.7777], ["B", 0.6855, 0.7657, 0.8325], ["Lu", 0.5279, 0.8447, 0.881], ["Lu", 0.0188, 0.2598, 0.868], ["Lu", 0.9742, 0.83, 0.9297], ["B", 0.7731, 0.7946, 0.7201], ["O", 0.8334, 0.6177, 0.7673], ["O", 0.353, 0.7449, 0.7162], ["O", 0.8607, 0.2417, 0.66], ["O", 0.2208, 0.3542, 0.6589], ["Lu", 0.9399, 0.8555, 0.7835], ["O", 0.1014, 0.6739, 0.8441], ["O", 0.4353, 0.1708, 0.9049], ["O", 0.0247, 0.541, 0.6564], ["O", 0.6273, 0.8461, 0.8381], ["Lu", 0.1717, 0.6565, 0.8881], ["O", 0.8814, 0.8343, 0.6944], ["B", 0.3197, 0.6568, 0.8348], ["O", 0.2569, 0.3162, 0.8898], ["O", 0.9637, 0.2433, 0.8183], ["Lu", 0.8325, 0.3111, 0.7916], ["O", 0.6066, 0.4094, 0.9162], ["O", 0.5321, 0.8575, 0.7494], ["O", 0.6793, 0.2687, 0.8932], ["O", 0.6012, 0.555, 0.7623], ["O", 0.6694, 0.3563, 0.9608], ["O", 0.2113, 0.0029, 0.7014], ["O", 0.47, 0.5257, 0.6534], ["O", 0.3604, 0.484, 0.6996], ["Lu", 0.1771, 0.678, 0.687], ["Lu", 0.437, 0.6177, 0.7375], ["B", 0.3142, 0.6406, 0.9385], ["O", 0.3108, 0.12, 0.9594], ["B", 0.7775, 0.7808, 0.8806], ["O", 0.0182, 0.4578, 0.8668], ["O", 0.3348, 0.3831, 0.8017], ["O", 0.7105, 0.7436, 0.8027], ["O", 0.3066, 0.6106, 0.6599], ["O", 0.3484, 0.897, 0.8832], ["B", 0.1237, 0.3846, 0.934], ["B", 0.581, 0.9471, 0.9489], ["B", 0.0088, 0.426, 0.7418], ["O", 0.3126, 0.0283, 0.8471], ["O", 0.5518, 0.067, 0.8614], ["O", 0.274, 0.1079, 0.6558], ["O", 0.0723, 0.7302, 0.7751], ["O", 0.4479, 0.9597, 0.6592], ["O", 0.6732, 0.03, 0.6766], ["O", 0.0037, 0.5181, 0.9634], ["B", 0.3347, 0.4958, 0.6684], ["O", 0.412, 0.352, 0.8496], ["O", 0.9025, 0.4687, 0.8223], ["Lu", 0.2004, 0.1708, 0.9262], ["Lu", 0.5664, 0.2297, 0.7237], ["Lu", 0.5511, 0.8873, 0.7962], ["O", 0.974, 0.6769, 0.7028], ["O", 0.4503, 0.2957, 0.7009], ["O", 0.0296, 0.8716, 0.8256]]}, "definitions": "The barrier for holes is the channel's valence edge less the insulator's, and that for electrons is the insulator's conduction edge less the channel's. By our own rule, the glass's valence edge passes over one filled level for every 20 anions, which in oxides usually puts it 0.2 to 0.7 eV under the highest, and with nitrogen can put it further. Its conduction edge passes over up to as many empty levels that are spread over fewer than ten atoms.", "run_times": ["r²SCAN and HSE06 on the channel's crystal (4 atoms): 11 s on 16 vCPUs (Intel Xeon).", "melt, quench and vibrations of the glass with PET-MAD, 6 runs (120 atoms): 993 to 2,973 s each on 4 vCPUs (AMD EPYC, Intel Xeon).", "r²SCAN relaxation of the glass in the DFT code, 6 runs (120 atoms): 394 to 1,759 s each on 16 vCPUs (Intel Xeon).", "levels of the glass in the DFT code, once with HSE06 and twice with dielectric-dependent PBE0, 6 runs (120 atoms): 572 to 1,559 s each on 16 vCPUs (Intel Xeon).", "melt and quench of the insulator on the channel with PET-MAD, 10 runs (302 atoms): 562 to 1,862 s each on 16 vCPUs (AMD EPYC, Intel Xeon).", "r²SCAN relaxation of the stack in the DFT code, 10 runs (392 atoms): 694 to 1,158 s each on 16 vCPUs (Intel Xeon)."]}